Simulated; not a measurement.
{"material": "amorphous SiO₂/largely crystalline HfO₂ with an oxide layer of 50% Sc and 50% V", "family": "dipole layers between amorphous silica and largely crystalline hafnia", "design": {"dopant": "Sc", "codopant": "V", "share": 50}, "added_cations_1e14_per_cm2": {"Sc": 3.63, "V": 3.63}, "method": "Learned potentials made this structure. NEP89 quenched the two films, and PET-MAD relaxed them, and then, with every mass set to 25 u, melted the middle of the stack at 5000 K, held it at 3200 K for 4.5 ps, cooled it to 1400 K in 9 ps and then to 100 K, and relaxed it. r²SCAN at 500 eV (PAW, Γ point, dipole correction) then relaxed it for up to 12 steps, towards 0.12 eV/Å. Atoms tagged 0 stayed where the potentials put them, and those tagged 2 moved as one body. The undoped stacks' and crystalline oxides' values were calculated beforehand in the DFT code, with the same PAW files. A threshold shift is the vacuum step of a blank, which is the same stack with a layer of HfO₂, less this stack's.", "check_against_measurements": "This method missed its check: for six elements, differences between mean shifts were 0.32 V off, where 0.25 was allowed and predicting no change gives 0.44. That supports a large change's direction, and not its size. The other quantities are unchecked. Measured with Sc alone, in other stacks: −0.05 V for a whole film of its oxide, with fixed charge taken out (Adachi et al., ECS Transactions 11(4), 157, 2007). No measured shift was compared for V.", "limits": "There is no silicon channel, gate metal or fixed charge, and the layer was put at the interface by hand. The potentials have no explicit long-range electrostatics. PET-MAD's energies favour large dipoles more than r²SCAN's do, so it probably exaggerates differences between layers. The slab's free faces can set its gap. The melt's height is fixed by an assumed volume for each oxide, which the added thickness mostly repeats.", "note": "This is one small glass. Its step scatters from glass to glass by 0.6 to 1.2 V, depending on the layer, so only the mean of many is a prediction. A state's shares are as the DFT code divides it among the atoms, and another division would give other shares.", "zero_of_the_shifts": "The blank only adds HfO₂ to HfO₂, which should shift nothing, yet its vacuum step lies 0.26 ± 0.05 V from that of the stack with no layer, for an unknown cause. So the zero of these shifts is unsure by about that much, and those from the blank were mostly more negative than the measured ones. This layer's mean shift is negative from the blank and positive from the stack with no layer, so the calculation doesn't show which way it moves a threshold.", "threshold_shift_of_all_cells_V": {"mean": -0.174, "standard_error": 0.071, "cells": 126, "mean_from_the_stack_with_no_layer": 0.092}, "r2SCAN": {"vacuum_step_hafnia_less_silica_eV": -1.794, "slab_gap_eV": 1.757, "highest_filled_state_shares": {"O": 0.94, "Si": 0.01, "Hf": 0.03, "Sc": 0.02, "V": 0.0}, "lowest_empty_state_shares": {"O": 0.24, "Si": 0.0, "Hf": 0.03, "Sc": 0.0, "V": 0.72}, "threshold_shift_V": 1.027, "largest_force_left_eV_per_angstrom": 0.115, "dopants": {"Sc": {"effective_coordination_number": 4.35, "oxygen_bond_angstrom": 2.03, "share_of_its_oxygens_on_Si": 0.4, "share_of_its_oxygens_on_Hf": 0.47}, "V": {"effective_coordination_number": 3.96, "oxygen_bond_angstrom": 1.74, "share_of_its_oxygens_on_Si": 0.0, "share_of_its_oxygens_on_Hf": 0.71}}, "Si_O_Si_bridges": 44, "oxygens_on_one_Si": 8, "O_O_bonds": 0}, "structure_from_the_learned_potentials": {"cell_angstrom": [10.5, 10.5, 30.0], "elements": "O Si Si O O Si Si O O Si O O O O O O Si Si O O O O O Si O O O O O Si O O Si Si Si O O O O O Si O Si O O Si O Si O O O O O O Si Si Si O Si O Si O O O O O Si Si Si O O O O O Hf O O O O O Hf O Hf O Hf O O O O Hf O O O O O Hf O Hf Hf O Hf O O Hf Hf O O O O Hf O O Hf O O Hf Hf O Hf Hf O Hf Hf O O O Hf O O O O Hf O Hf O O Hf Hf O O O O O O O O O Sc Sc O O V O V O O O V Sc V O O O O O O Sc O", "tags": "100010010110110111110011000011111010011100101100100110011100101100100111222212212121221211222221122221211212112212211212111111212112211222111111111111111111111111111111", "positions_angstrom": [[0.821, 3.302, 11.028], [0.858, 0.258, 6.883], [0.683, 7.931, 6.535], [0.767, 7.976, 8.165], [3.675, 2.233, 17.407], [5.648, 7.048, 6.79], [1.409, 3.101, 6.948], [5.168, 4.423, 12.659], [6.904, 7.275, 5.737], [3.724, 0.916, 12.077], [10.487, 9.698, 12.308], [8.52, 2.298, 8.411], [4.755, 4.68, 16.98], [4.264, 1.744, 13.366], [2.857, 6.079, 8.255], [5.1, 0.085, 11.701], [2.547, 6.569, 12.475], [1.762, 4.982, 14.938], [9.023, 7.638, 11.538], [1.868, 9.015, 10.526], [10.346, 3.455, 6.69], [1.143, 9.414, 6.001], [2.59, 10.393, 12.64], [9.264, 9.22, 11.326], [4.306, 6.373, 6.134], [8.108, 4.556, 7.189], [7.948, 8.412, 7.822], [8.141, 2.042, 5.937], [7.897, 10.054, 11.608], [7.686, 2.608, 9.763], [9.356, 5.067, 11.797], [2.248, 6.298, 10.892], [5.292, 5.822, 11.876], [8.178, 8.204, 6.201], [6.504, 0.024, 10.898], [1.36, 10.481, 8.406], [1.685, 6.778, 6.007], [2.961, 1.7, 10.833], [6.281, 9.365, 9.79], [1.801, 7.922, 12.933], [8.206, 0.493, 6.491], [6.148, 6.028, 7.938], [9.882, 3.517, 11.774], [6.993, 0.261, 7.586], [1.879, 5.343, 13.35], [1.552, 9.289, 12.112], [1.627, 2.932, 8.535], [8.802, 3.104, 7.014], [9.884, 9.451, 9.837], [5.395, 8.51, 7.519], [6.852, 3.969, 9.44], [8.761, 2.712, 10.946], [4.782, 6.012, 10.315], [9.749, 0.4, 7.005], [2.838, 5.842, 6.661], [2.116, 2.927, 10.111], [8.361, 6.212, 11.176], [6.866, 6.24, 11.832], [6.639, 9.308, 8.254], [1.596, 1.596, 6.315], [9.131, 1.89, 14.278], [2.412, 4.269, 6.375], [4.159, 6.741, 12.685], [6.657, 1.456, 10.179], [9.667, 7.594, 6.012], [8.064, 9.692, 5.496], [3.282, 5.664, 9.793], [0.899, 9.18, 9.256], [7.376, 5.182, 8.506], [8.306, 6.034, 9.544], [9.972, 2.895, 13.274], [3.226, 4.079, 10.04], [4.592, 6.618, 22.692], [4.262, 8.367, 24.503], [3.113, 10.118, 24.077], [7.071, 4.868, 24.457], [8.57, 4.61, 20.317], [9.515, 8.371, 24.5], [7.113, 10.121, 22.498], [0.266, 8.166, 20.813], [0.45, 1.368, 22.971], [9.796, 0.071, 18.013], [5.706, 4.867, 22.979], [8.566, 2.054, 19.753], [3.116, 3.117, 24.075], [1.818, 4.873, 24.453], [3.187, 5.306, 20.508], [7.119, 6.612, 22.496], [1.815, 3.156, 19.289], [10.325, 10.045, 19.999], [4.589, 3.118, 22.684], [4.588, 10.121, 22.693], [9.84, 6.621, 22.688], [1.817, 1.368, 24.443], [9.514, 4.873, 24.504], [3.39, 3.162, 20.501], [2.254, 6.28, 15.737], [8.369, 6.618, 24.08], [5.704, 1.37, 22.982], [9.512, 1.364, 24.499], [8.368, 3.119, 24.086], [9.309, 6.852, 18.478], [1.864, 3.122, 22.491], [10.239, 3.224, 20.007], [5.008, 6.655, 20.231], [7.12, 3.118, 22.499], [5.731, 4.809, 20.932], [9.84, 3.122, 22.695], [0.255, 1.349, 20.854], [8.206, 1.462, 17.571], [9.834, 10.118, 22.682], [7.073, 8.368, 24.449], [2.986, 7.34, 17.145], [1.864, 10.115, 22.49], [1.868, 6.618, 22.491], [6.901, 3.203, 20.163], [8.706, 6.665, 20.406], [4.258, 1.372, 24.503], [0.29, 10.119, 16.307], [3.116, 6.617, 24.078], [4.386, 6.91, 18.45], [6.646, 10.121, 20.17], [3.245, 0.259, 17.644], [7.096, 3.295, 17.919], [5.417, 8.597, 20.918], [7.105, 8.332, 17.135], [0.455, 4.872, 22.976], [2.996, 7.809, 20.633], [1.821, 8.37, 24.448], [4.767, 10.348, 16.326], [1.842, 10.101, 19.317], [8.367, 10.117, 24.079], [7.07, 1.372, 24.458], [3.305, 9.881, 20.7], [6.945, 6.84, 19.744], [4.26, 4.864, 24.498], [0.454, 8.372, 22.972], [5.702, 8.369, 22.979], [8.454, 9.244, 20.177], [3.355, 1.327, 21.037], [4.984, 3.113, 19.263], [0.525, 5.16, 20.82], [6.802, 0.522, 18.485], [6.215, 9.214, 14.45], [2.734, 3.718, 15.244], [1.67, 6.61, 18.698], [0.442, 4.484, 15.745], [9.157, 4.348, 16.599], [6.28, 0.862, 14.651], [4.47, 10.135, 19.118], [7.745, 1.514, 13.568], [8.583, 7.446, 17.015], [10.118, 3.265, 18.0], [5.256, 3.219, 17.327], [2.162, 9.163, 16.752], [8.754, 2.697, 15.685], [6.134, 1.414, 20.945], [1.871, 6.456, 20.37], [4.47, 3.482, 14.208], [5.775, 8.946, 16.005], [9.787, 8.341, 16.195], [4.633, 7.724, 15.96], [10.108, 0.679, 14.814], [7.512, 0.405, 16.07], [5.663, 2.635, 15.651], [8.248, 6.078, 16.111], [1.687, 3.07, 17.169], [1.493, 1.168, 16.869]]}, "structure_after_r2SCAN": {"cell_angstrom": [10.5, 10.5, 30.0], "elements": "O Si Si O O Si Si O O Si O O O O O O Si Si O O O O O Si O O O O O Si O O Si Si Si O O O O O Si O Si O O Si O Si O O O O O O Si Si Si O Si O Si O O O O O Si Si Si O O O O O Hf O O O O O Hf O Hf O Hf O O O O Hf O O O O O Hf O Hf Hf O Hf O O Hf Hf O O O O Hf O O Hf O O Hf Hf O Hf Hf O Hf Hf O O O Hf O O O O Hf O Hf O O Hf Hf O O O O O O O O O Sc Sc O O V O V O O O V Sc V O O O O O O Sc O", "tags": "100010010110110111110011000011111010011100101100100110011100101100100111222212212121221211222221122221211212112212211212111111212112211222111111111111111111111111111111", "positions_angstrom": [[0.899, 3.432, 11.001], [0.858, 0.258, 6.883], [0.683, 7.931, 6.535], [0.767, 7.976, 8.165], [3.625, 2.695, 17.283], [5.648, 7.048, 6.79], [1.409, 3.101, 6.948], [5.155, 4.552, 12.548], [6.904, 7.275, 5.737], [3.732, 1.008, 12.036], [10.505, 9.778, 12.31], [8.52, 2.298, 8.411], [4.683, 5.174, 16.759], [4.222, 1.92, 13.286], [2.857, 6.079, 8.255], [5.107, 0.172, 11.693], [2.649, 6.726, 12.395], [1.705, 5.277, 14.837], [9.061, 7.718, 11.507], [1.873, 9.062, 10.527], [10.346, 3.455, 6.69], [1.143, 9.414, 6.001], [2.592, 10.505, 12.624], [9.285, 9.3, 11.326], [4.306, 6.373, 6.134], [8.108, 4.556, 7.189], [7.948, 8.412, 7.822], [8.141, 2.042, 5.937], [7.912, 10.111, 11.633], [7.724, 2.639, 9.77], [9.429, 5.198, 11.724], [2.322, 6.407, 10.837], [5.347, 5.95, 11.793], [8.178, 8.204, 6.201], [6.522, 0.061, 10.908], [1.36, 10.481, 8.406], [1.685, 6.778, 6.007], [2.98, 1.748, 10.775], [6.305, 9.399, 9.8], [1.861, 8.027, 12.917], [8.206, 0.493, 6.491], [6.148, 6.028, 7.938], [9.951, 3.66, 11.698], [6.993, 0.261, 7.586], [2.037, 5.466, 13.253], [1.568, 9.386, 12.1], [1.627, 2.932, 8.535], [8.802, 3.104, 7.014], [9.893, 9.508, 9.833], [5.395, 8.51, 7.519], [6.852, 3.969, 9.44], [8.845, 2.816, 10.895], [4.834, 6.099, 10.24], [9.749, 0.4, 7.005], [2.838, 5.842, 6.661], [2.159, 2.992, 10.076], [8.404, 6.305, 11.116], [6.921, 6.33, 11.787], [6.639, 9.308, 8.254], [1.596, 1.596, 6.315], [9.093, 2.2, 14.171], [2.412, 4.269, 6.375], [4.257, 6.924, 12.592], [6.708, 1.491, 10.208], [9.667, 7.594, 6.012], [8.064, 9.692, 5.496], [3.333, 5.714, 9.764], [0.899, 9.18, 9.256], [7.376, 5.182, 8.506], [8.316, 6.068, 9.501], [10.05, 3.122, 13.216], [3.281, 4.132, 10.016], [4.486, 7.233, 22.509], [4.156, 8.983, 24.32], [3.007, 10.733, 23.894], [6.964, 5.483, 24.274], [8.443, 5.17, 20.168], [9.409, 8.986, 24.317], [7.007, 10.736, 22.314], [0.227, 8.744, 20.629], [0.343, 1.983, 22.788], [9.708, 0.56, 17.879], [5.6, 5.482, 22.796], [8.465, 2.613, 19.595], [3.01, 3.733, 23.892], [1.712, 5.488, 24.27], [3.037, 5.927, 20.326], [7.013, 7.227, 22.312], [1.736, 3.777, 19.145], [10.247, 10.626, 19.845], [4.483, 3.733, 22.501], [4.482, 10.736, 22.51], [9.734, 7.237, 22.504], [1.711, 1.983, 24.26], [9.408, 5.488, 24.32], [3.349, 3.795, 20.32], [2.188, 6.59, 15.607], [8.263, 7.234, 23.897], [5.598, 1.985, 22.799], [9.406, 1.979, 24.316], [8.261, 3.734, 23.902], [9.173, 7.286, 18.306], [1.758, 3.737, 22.308], [10.142, 3.814, 19.848], [4.865, 7.246, 20.064], [7.013, 3.734, 22.316], [5.562, 5.378, 20.752], [9.734, 3.737, 22.512], [0.161, 1.946, 20.676], [8.137, 1.934, 17.406], [9.727, 10.733, 22.499], [6.967, 8.983, 24.266], [2.932, 7.784, 16.899], [1.758, 10.73, 22.307], [1.762, 7.233, 22.308], [6.814, 3.775, 19.968], [8.554, 7.233, 20.231], [4.152, 1.988, 24.32], [0.254, 10.526, 16.221], [3.01, 7.232, 23.895], [4.282, 7.466, 18.266], [6.575, 10.695, 20.028], [3.217, 0.736, 17.436], [7.035, 3.811, 17.682], [5.34, 9.18, 20.746], [7.028, 8.756, 16.924], [0.348, 5.487, 22.793], [2.91, 8.431, 20.461], [1.714, 8.985, 24.264], [4.722, 10.774, 16.131], [1.737, 10.662, 19.148], [8.261, 10.733, 23.896], [6.964, 1.988, 24.275], [3.204, 10.506, 20.52], [6.811, 7.391, 19.563], [4.154, 5.479, 24.315], [0.347, 8.987, 22.789], [5.596, 8.984, 22.796], [8.376, 9.768, 20.036], [3.231, 1.958, 20.85], [4.921, 3.715, 19.05], [0.391, 5.791, 20.627], [6.708, 1.06, 18.335], [6.216, 9.644, 14.27], [2.617, 3.999, 15.24], [1.569, 7.239, 18.515], [0.323, 4.877, 15.56], [9.041, 4.773, 16.404], [6.229, 1.289, 14.499], [4.386, 10.714, 18.962], [7.723, 1.872, 13.412], [8.508, 7.868, 16.819], [10.018, 3.759, 17.848], [5.186, 3.718, 17.137], [2.129, 9.605, 16.569], [8.715, 3.069, 15.536], [6.022, 2.01, 20.765], [1.729, 7.108, 20.18], [4.259, 3.728, 14.044], [5.712, 9.357, 15.799], [9.76, 8.756, 16.079], [4.548, 8.153, 15.689], [10.032, 0.972, 14.705], [7.44, 0.846, 15.938], [5.543, 3.061, 15.468], [8.202, 6.518, 15.879], [1.582, 3.506, 17.071], [1.426, 1.607, 16.734]]}, "run_times": ["melt and quench of 2 cells with the learned potential PET-MAD, 64 runs (168 atoms): 1,994 to 5,073 s each on 4 vCPUs (AMD EPYC, Intel Xeon).", "r²SCAN relaxation, 128 runs (168 atoms): 128 to 999 s each on 16 vCPUs (AMD EPYC, Intel Xeon).", "HSE06 single point, 4 runs (168 atoms): 721 to 1,553 s each on 16 vCPUs (AMD EPYC, Intel Xeon)."]}